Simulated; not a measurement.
{"formula": "ScHf2Co4Si4", "space_group": "Immm", "property": "relaxed structure and formation energy", "method": {"name": "r²SCAN", "program": "dft", "known_error": "On magnetic metals in our tests, it missed measured formation enthalpies by 0.08 eV per atom and volumes by 2% on average. Its competing phases and elements may have used any of our builds. Put on one zero, their energies agreed within 0.13 meV per atom in nine of ten, but about one magnetic run in fifty ended in another state."}, "notes": ["A learned potential took the relaxation's first steps, and DFT finished it. No distortion of lower symmetry was looked for, except any that an order of spins or orbitals brings, so the crystal may be unstable against one.", "The values with spin–orbit coupling rest on a further run, with no atom moved and the spins started along c. All the others leave it out.", "The hull is built from a list of measured and predicted phases of these elements, in the same method. Most of those were relaxed by a learned potential and then loosely by DFT, which in a few left the potential's cell as it was.", "In our tests the cohesive energies of 22 transition metals missed by 0.4 eV per atom on average, and a compound carries its elements' errors in proportion.", "The states at the Fermi level are averaged over about 0.1 eV.", "A label such as Si1 counts that element's sites, in the structure's order.", "Our list of phases has no other structure of this formula, so none was compared.", "r²SCAN puts the magnetic metals Cr, Fe and Co too low in energy beside many of their compounds, so one that has been made can seem unstable, most of all where that element is among its competing phases. In our tests, the formation energies of CoSb, Co₂P, Zr₂Co, HfCo₂, FeGe, FeSi and Cr₃Si lay about 0.1 to 0.2 eV per atom above measured ones, but those of Pt's alloys with Cr or Fe (CrPt₃, FePt, FePt₃ and Fe₃Pt) lay about as far below.", "r²SCAN can give a metal moments that are too large, or that the real one lacks, and can choose the wrong order."], "caution": "Some of these results are doubtful; see the notes after them.", "structure": {"cell": {"a": 3.776, "b": 6.427, "c": 12.529}, "sites": [["Sc", "2a", 0, 0, 0], ["Hf", "4j", 0.5, 0, 0.372], ["Co", "8l", 0, 0.3023, 0.3245], ["Si", "4h", 0, 0.1911, 0.5], ["Si", "4i", 0, 0, 0.2175]], "relaxed_in": "r²SCAN", "before_relaxation": {"source": "a calculated one from the Open Quantum Materials Database", "space_group": "Immm", "cell": {"a": 3.77, "b": 6.463, "c": 12.588}, "sites": [["Sc", "2a", 0, 0, 0], ["Hf", "4j", 0.5, 0, 0.3726], ["Co", "8l", 0, 0.3014, 0.3246], ["Si", "4h", 0, 0.1914, 0.5], ["Si", "4i", 0, 0, 0.2166]]}}, "values": {"formation_energy_eV_per_atom": -0.741, "energy_above_hull_meV_per_atom": 25, "cohesive_energy_eV_per_atom": 5.68, "band_gap_eV": 0.0, "states_at_fermi_level_per_eV_per_atom": 0.45, "unenhanced_sommerfeld_coefficient_mJ_per_K2_per_mol_of_atoms": 1.06, "density_g_per_cm3": 8.19, "volume_Å3_per_atom": 13.82, "magnetic_order": "ferromagnetic", "kind_of_order_is_decided_in_this_method": false, "net_moment_μB_per_formula_unit": 1.61, "formation_energy_with_spin_orbit_eV_per_atom": -0.742, "band_gap_with_spin_orbit_eV": 0.0, "states_at_fermi_level_with_spin_orbit_per_eV_per_atom": 0.45, "dimensions_of_bonding": 3, "is_polar": false, "nearest_neighbours_Å": {"Co–Si": 2.31, "Hf–Si": 2.7, "Sc–Si": 2.73}, "neighbours": {"Sc": "6 Si (2 at 2.73 and 4 at 2.74 Å), 8 Co at 3.16 Å and 4 Hf at 3.59 Å", "Hf": "6 Si (2 at 2.70 and 4 at 2.76 Å), 6 Co at 2.77 Å, 1 Hf at 3.21 Å and 2 Sc at 3.59 Å [2 more Si at 3.40 Å]", "Co": "4 Si (1 at 2.31, 2 at 2.34 and 1 at 2.36 Å), 3 Co (1 at 2.54 and 2 at 2.74 Å), 3 Hf at 2.77 Å and 2 Sc at 3.16 Å", "Si1": "2 Co at 2.31 Å, 1 Si at 2.46 Å, 2 Sc at 2.74 Å and 4 Hf at 2.76 Å", "Si2": "6 Co (4 at 2.34 and 2 at 2.36 Å), 2 Hf at 2.70 Å and 1 Sc at 2.73 Å"}, "shortest_distances_of_other_pairs_Å": {"Sc–Sc": 3.78}, "lowest_mixture_of_other_formulas": [{"formula": "HfCoSi", "space_group": "Pnma", "share_of_atoms": 0.545, "formation_energy_eV_per_atom": -0.804, "structure_is_from": "the Materials Project"}, {"formula": "ScCo2Si2", "space_group": "I4/mmm", "share_of_atoms": 0.455, "formation_energy_eV_per_atom": -0.72, "structure_is_from": "the Materials Project"}], "energy_above_that_mixture_meV_per_atom": 25}, "notes_on_the_results": {"notes": ["The formation energy is relative to hcp Sc (ferromagnetic in r²SCAN, unlike the real metal; the moments lower that metal by about 40 meV per Sc atom), hcp Hf, ferromagnetic fcc Co (lower in r²SCAN than its usual form) and diamond Si.", "The magnetic order is undecided, since the lowest states are too close to rank with confidence."]}, "run_times": {"relaxation_and_ground_state": ["The learned potential PET-OMat, first guess at the structure, which DFT may not use (11 atoms): 8 s on 4 vCPUs (AMD EPYC).", "r²SCAN single point, 5 runs (11 atoms): from 12 s (240 k-points, light settings) to 24 s (288 k-points, spin-polarised, light settings) on 4 vCPUs (AMD EPYC), summing to 94 s.", "r²SCAN single point, 16 runs (spin-polarised): from 13 s (11 atoms, 240 k-points, light settings) to 2.6 min (44 atoms, 192 k-points) on 16 vCPUs, summing to 10 min.", "r²SCAN relaxation, 3 runs (spin-polarised): from 20 s (11 atoms, 240 k-points, 6 steps) to 2.1 min (22 atoms, 384 k-points, 4 steps) on 16 vCPUs (AMD EPYC), summing to 4.2 min.", "r²SCAN single point, 2 runs (11 atoms, 240 k-points, spin-polarised, light settings): 3.4 to 4.9 min each on 4 vCPUs (AMD EPYC).", "r²SCAN single point, 3 runs (22 atoms, spin-polarised, light settings): from 46 s (144 k-points) to 1.7 min (120 k-points) on 16 vCPUs (AMD EPYC), summing to 3.4 min.", "r²SCAN single point with band energies (11 atoms, 768 k-points, bands at 263 k-points, spin-polarised): 33 s on 16 vCPUs (AMD EPYC).", "r²SCAN single point with density of states (11 atoms, 135 k-points, 1,080-point k-mesh for the density of states, spin-polarised): 24 s on 16 vCPUs (AMD EPYC).", "r²SCAN+SOC single point with density of states (11 atoms, 135 k-points, 1,080-point k-mesh for the density of states): 48 s on 16 vCPUs (AMD EPYC).", "Together these used 6.0 vCPU-hours."]}}